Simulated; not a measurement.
{"formula": "AgSb", "space_group": "Cmcm", "property": "relaxed structure and formation energy", "method": {"name": "r²SCAN+rVV10", "program": "dft", "known_error": "On layered crystals in our tests, it missed measured formation enthalpies by 0.08 eV per atom and volumes by 1.9% on average. Its competing phases and elements may have used any of our builds. Put on one zero, their energies agreed within 0.13 meV per atom in nine of ten, but about one magnetic run in fifty ended in another state."}, "notes": ["The values with spin–orbit coupling rest on a further run, with no atom moved. All the others leave it out.", "The hull is built from a list of measured and predicted phases of these elements, in the same method. Most of those were relaxed by a learned potential and then loosely by DFT, which in a few left the potential's cell as it was.", "In our tests the cohesive energies of 22 transition metals missed by 0.4 eV per atom on average, and a compound carries its elements' errors in proportion.", "The states at the Fermi level are averaged over about 0.1 eV.", "The formation energy is relative to fcc Ag and rhombohedral Sb.", "Our list of phases has no other structure of this formula, so none was compared."], "structure": {"cell": {"a": 3.031, "b": 14.243, "c": 4.143}, "sites": [["Ag", "4c", 0, 0.2002, 0.25], ["Sb", "4c", 0, 0.4115, 0.25]], "relaxed_in": "r²SCAN+rVV10", "before_relaxation": {"source": "a calculated one from the Alexandria database", "space_group": "P2_1/m", "cell": {"a": 3.072, "b": 4.173, "c": 7.419, "beta": 101.11}, "sites": [["Ag", "2e", 0.2012, 0.25, 0.397], ["Sb", "2e", 0.4098, 0.25, 0.8208]]}}, "values": {"formation_energy_eV_per_atom": 0.103, "energy_above_hull_meV_per_atom": 103, "cohesive_energy_eV_per_atom": 2.88, "band_gap_eV": 0.0, "states_at_fermi_level_per_eV_per_atom": 0.37, "unenhanced_sommerfeld_coefficient_mJ_per_K2_per_mol_of_atoms": 0.87, "density_g_per_cm3": 8.53, "volume_Å3_per_atom": 22.36, "magnetic_order": "none", "formation_energy_with_spin_orbit_eV_per_atom": 0.104, "band_gap_with_spin_orbit_eV": 0.0, "states_at_fermi_level_with_spin_orbit_per_eV_per_atom": 0.36, "dimensions_of_bonding": 2, "is_polar": false, "nearest_neighbours_Å": {"Ag–Ag": 2.93, "Ag–Sb": 3.01}, "neighbours": {"Ag": "6 Ag (4 at 2.93 and 2 at 3.03 Å) and 5 Sb (1 at 3.01 and 4 at 3.02 Å)", "Sb": "5 Ag (1 at 3.01 and 4 at 3.02 Å) and 4 Sb (2 at 3.03 and 2 at 3.26 Å)"}, "lowest_mixture_of_other_formulas": [{"formula": "Ag", "share_of_atoms": 0.5}, {"formula": "Sb", "share_of_atoms": 0.5}], "energy_above_that_mixture_meV_per_atom": 103}, "notes_on_the_results": {"notes": ["DFT reaches this structure both by itself and after a learned potential has taken the relaxation's first steps. No distortion of lower symmetry was looked for, except any that an order of spins or orbitals brings, so the crystal may be unstable against one.", "The crystal's relaxation began in space group P2_1/m with 4 atoms in the primitive cell, and ended within 0.03 Å of the higher symmetry of space group Cmcm.", "The strongest bonds, judged by their lengths, form layers, and the shortest contact between those is Sb–Sb at 3.26 Å.", "No lower state came from starting with parallel spins."]}, "run_times": {"relaxation_and_ground_state": ["The learned potential PET-MAD, first guess at the structure, which DFT may not use (4 atoms): 11 s on 4 vCPUs (AMD EPYC).", "r²SCAN+rVV10 single point, 5 runs (4 atoms): from 8 s (96 k-points, spin-polarised) to 14 s (360 k-points, spin-polarised, light settings) on 4 vCPUs (AMD EPYC), summing to 55 s.", "r²SCAN+rVV10 relaxation, 2 runs (4 atoms): 12 s (420 k-points, 7 steps) and 29 s (2,376 k-points, 4 steps) on 16 vCPUs (AMD EPYC).", "r²SCAN+rVV10 relaxation, 2 runs (4 atoms, 168 k-points): 11 s (5 steps) and 11 s (4 steps) on 4 vCPUs (AMD EPYC).", "r²SCAN+rVV10 single point with band energies (4 atoms, 528 k-points, bands at 696 k-points): 7 s on 16 vCPUs (AMD EPYC).", "r²SCAN+rVV10 single point with density of states (4 atoms, 1,694 k-points): 11 s on 16 vCPUs (AMD EPYC).", "r²SCAN+rVV10+SOC single point with density of states (4 atoms, 1,694 k-points): 39 s on 16 vCPUs (AMD EPYC).", "Together these used 32 vCPU-minutes."]}}